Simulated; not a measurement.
{"property": "XPS core-level shifts at a defect", "host": "germanium", "formula": "Ge", "space_group": "Fd-3m", "defect": "Ru on a site of Ge", "symbol": "Ru_Ge(0)", "charge": 0, "series": ["Core-level shifts of the host's atoms around a guest on a site of Ge in germanium"], "method": "Every value is calculated by DFT, and not measured, in the plane-wave PAW program VASP 6.6.1. The cell has 216 sites, on the measured lattice (at 298 K, doi:10.1107/S0021889875010965), with one mean-value k-point, a cutoff of 410 eV, a finer grid for the density than usual and the PAW files Ge_GW and Ru_pv. The Ge that gets a hole has Ge_d_GW instead, whose d shell is in the valence, both with the hole and without, but not in the relaxation or the table of atoms. The start is the lowest state of this charge in an earlier search of many sites, shapes and spins, in r²SCAN and HSE06. Its relaxation is in the meta-GGA r²SCAN, as a closed shell. That state's bonds, charges and core levels are used to choose at most three atoms, within 5.5 Å of the defect. On that structure, r²SCAN, the screened hybrid HSE06 and the GGA PBEsol give each one's binding energy as the difference of two total energies (ΔSCF), without and with a whole core hole. Its electron leaves the cell, the valence electrons relax, and the atoms and the other core electrons are held. The hole has no spin, and there is no spin–orbit coupling. Such an energy holds a constant of the PAW file, so only its shift is given, from a reference in the same supercell. Our own code aligns each cell with the perfect one by its far atoms' core levels, and takes out the potential of a charged defect's images, as Kumagai and Oba's point charges (Phys. Rev. B 89, 195205) in the crystal's calculated static permittivity. Bader charges are from critic2, with the smooth valence density summed in the whole density's basins, so they can differ from all-electron ones. The warm-ups start from neutral atoms' density, which in a charged cell draws a harmless warning from VASP's mixer (BRMIX).", "definitions": "A positive shift is to a higher binding energy. It's that between two peaks of one sample, with one Fermi level, in the limit of few defects. A defect that moves the Fermi level also moves all the peaks together, which isn't counted. A charged defect's own potential is counted, with no screening by free carriers or by a nearby defect of the other sign. The initial-state part is from the Kohn–Sham core level in the ground state, and the screening part is the rest, which is negative where the electrons screen the hole better than at the reference. The final state is the one that an SCF with a closed shell reached, and there are no satellites, widths or intensities. Few atoms lie beside a dilute defect, so a shift doesn't show that its peak could be seen. A small v is a vacancy.", "lab_check": "This method missed its lab check, whose mark was a mean miss of 25%. On 36 shifts of a host's atom with one or two known bonds changed, r²SCAN's mean miss was 0.63 eV, or 56% of the measured shifts' mean size (59% in HSE06 and 52% in PBEsol). Of the 34 that were measured at 0.3 eV or more, it gave 33 the right sign and 1 almost no shift, but it gave the smaller shift of Si–H in silicon the wrong sign. All are lines of O, C, Si, Ge or As, so no metal's line was checked, and none was measured at a lone defect in a bulk crystal. They are of the same bond at a surface, at an interface or in a film, where its strain, screening and charge differ. Our shift was too large in 13 of the 14 where our defect was charged (mostly O–H), and too small in 15 of the 22 where it was neutral. On 6 shifts between two forms of a guest, mostly in heavily doped or implanted samples, r²SCAN's mean miss was 2.55 eV (89%), with every sign right. Most of that miss is from two shifts in SiO₂ between forms of opposite charge, which it made about 2.5 times too large.", "known_error": "In our tests in r²SCAN, a cell about twice as large moved 35 shifts at 16 charged defects by a mean 0.02 eV (1.5% of their mean size) and at most 0.08, and 12 shifts at 6 neutral ones by a mean 0.04 eV (6%) and at most 0.15, at a deep defect in silicon. A cutoff of 600 eV with harder PAW files for the light elements moved 20 shifts by a mean 0.01 eV (0.7%). Like atoms' core levels in the perfect cells differ by up to 0.04 eV, and mostly by under 0.01, so a shift of under 0.1 eV means little. Searching 47 defects again, with three times the random moves, found a state that was over 0.1 eV lower at 5 of their 154 stable charges (3%), all in oxides.", "notes": ["Ru's own line isn't given, as this defect is the reference for Ru's other forms in this crystal.", "With one k-point, atoms that should be alike beside a deep defect in silicon can differ in their places and shifts, and the most shifted of them is the one given. This host's narrow gap probably gives it the same error."], "lines": [{"line": "Ge 2p", "atom": "Ge5", "which": "the Ge whose bonds the defect changes most, or one of several such, which is on or near a site of its own, 2.4 Å from the nearest part of the defect", "neighbours_in_r²SCAN": "1 Ru at 2.37 Å and 3 Ge at 2.46 to 2.47 Å", "Bader_charge_in_r²SCAN_e": 0.08, "against": "the line of Ge in the perfect crystal", "shift_eV": {"r²SCAN": -0.34, "HSE06": -0.29, "PBEsol": -0.35}, "agreement_between_methods": "The three methods agree on the sign. They span 0.06 eV, or 18% of their mean size.", "parts_in_r²SCAN_eV": {"initial_state": -0.28, "screening": -0.06}, "alignment_and_images_included_in_r²SCAN_eV": -0.01, "reference_sites_in_r²SCAN": [{"neighbours": "4 Ge at 2.45 Å", "Bader_charge_e": 0.0}]}], "structure_in_r²SCAN": {"shape": "One Ru lies on a 4-fold site of Ge, with 4 Ge at 2.36 to 2.37 Å.", "largest_force_eV_per_Å": 0.02, "triplet_above_the_closed_shell_at_this_structure_and_k_point_eV": 0.69, "nearest_and_most_shifted_atoms": {"columns": "atom, x, y and z (Å from the defect's middle), Bader charge (e), and initial-state shift (eV; Ge 2p) from its own site in the perfect crystal, or for one of the defect's own atoms from its reference. The initial-state shifts of Ge are rough here, with the d shell frozen, which has moved them by up to 0.6 eV, or more than their size", "rows": ["Ru1 0.000 0.000 0.000 -0.35 –", "Ge2 -1.365 -1.367 1.363 +0.10 -0.35", "Ge3 -1.391 1.353 -1.355 +0.08 -0.36", "Ge4 1.351 -1.392 -1.356 +0.08 -0.36", "Ge5 1.356 1.353 1.392 +0.08 -0.36", "Ge6 2.802 2.800 0.015 -0.01 -0.06", "Ge7 -0.017 2.800 -2.804 -0.01 -0.06", "Ge8 2.802 -0.019 -2.803 -0.01 -0.06", "Ge9 -0.023 2.802 2.834 -0.01 -0.04", "Ge10 -2.834 2.802 0.021 -0.01 -0.04", "Ge11 2.804 -0.024 2.833 -0.01 -0.04", "Ge12 -2.833 -0.023 -2.805 -0.01 -0.04", "Ge13 2.803 -2.836 0.020 -0.01 -0.04", "Ge14 -0.023 -2.837 -2.806 -0.01 -0.04", "Ge15 -2.830 -0.017 2.828 +0.00 -0.07", "Ge16 -0.015 -2.831 2.828 +0.00 -0.06", "Ge17 -2.830 -2.831 0.013 +0.00 -0.06", "Ge18 1.400 -4.259 1.434 +0.00 -0.06"]}, "primitive_cell_Å": ["0.0000 2.8289 -2.8289", "-2.8285 -2.8288 0.0000", "0.0000 2.8289 2.8289"], "supercell_matrix": [[3, 6, 3], [3, 0, 3], [3, 0, -3]], "nearest_image_Å": 17}, "run_times": ["r²SCAN relaxation in VASP, with core levels and a triplet's single point (216 atoms): 1,232 s on 16 vCPUs (AMD EPYC).", "r²SCAN relaxation of the perfect cell in VASP, with core levels (216 atoms): 403 s on 16 vCPUs (AMD EPYC).", "r²SCAN single point in VASP, and its Bader charges in critic2, 2 runs (216 atoms): 897 to 903 s each on 16 vCPUs (AMD EPYC).", "r²SCAN single points without a core hole and with each, in VASP, from a semilocal warm-up, 2 runs (216 atoms): 1,184 to 1,481 s each on 16 vCPUs (AMD EPYC).", "HSE06 single point without a core hole, in VASP, from a semilocal warm-up, 3 runs (216 atoms): 1,335 to 2,161 s each on 16 vCPUs (AMD EPYC, Intel Xeon).", "HSE06 single point with a core hole, in VASP, from a semilocal warm-up, 2 runs (216 atoms): 1,995 to 3,017 s each on 16 vCPUs (AMD EPYC).", "PBEsol single points without a core hole and with each, in VASP, from a semilocal warm-up, 2 runs (216 atoms): 379 to 525 s each on 16 vCPUs (AMD EPYC).", "PBEsol single point without a core hole, in VASP, from a semilocal warm-up (216 atoms): 180 s on 16 vCPUs (AMD EPYC)."]}